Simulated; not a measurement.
{"formula": "MnPd3", "space_group": "I4/mmm", "property": "magnetocrystalline anisotropy and orbital moments", "method": {"name": "r²SCAN with spin–orbit coupling, in the projected form, by second variation, summed by tetrahedra", "program": "dft", "known_error": "On 20 ferromagnetic metals in our tests, given their measured structures and orders, it had the measured easy direction for 16 and the anisotropy constant within a factor of two for 10, but another order can reverse its sign. r²SCAN has no unique form for spins that can tilt. On 60 random magnets with small cells, in the DFT code but with smearing, older PAW data and coarser k-meshes, the spin–orbit part in its multicollinear form, which we trust less, differed from the projected form's by a median of 21%, and had the other sign for 6. In the projected form, second variation came within 10% of self-consistent runs for 56 of the 58 of those that had both."}, "notes": ["The anisotropy is for 0 K, and includes the dipolar energy. We haven't tested the orbital moments against measurements.", "An element's sites are numbered as they come in the structure.", "The remaining notes are on the crystal's structure and ground state.", "A crystal with this formula and space group has been made, but this one began from another, predicted structure, and needn't have the same arrangement of atoms.", "r²SCAN can give a metal moments that are too large, or that the real one lacks, and can choose the wrong order."], "structure": {"cell": {"a": 3.909, "c": 7.81}, "sites": [["Mn", "2a", 0, 0, 0], ["Pd", "2b", 0, 0, 0.5], ["Pd", "4d", 0, 0.5, 0.25]], "relaxed_in": "r²SCAN", "starting_structure": "a calculated one from the Alexandria database"}, "values": {"anisotropy_constant_MJ_per_m3": -0.76, "anisotropy_energy_meV_per_magnetic_atom": -0.28, "easy_plane_at_right_angles_to": "c", "direction_is_clear_of_the_k_point_error": true, "orbital_moments_μB": {"spins along c": {"Mn": 0.014, "Pd1": -0.005}, "spins along a": {"Mn": 0.016, "Pd1": -0.002}}}, "ground_state": {"method": "r²SCAN", "program": "dft", "energy_above_hull_meV_per_atom": 15, "magnetic_order": "antiferromagnetic"}, "notes_on_the_results": {"notes": ["In the calculated order, spins are parallel out to 3.91 Å, and opposed in all of the Mn–Mn pairs at 4.78 Å and in none at 5.53 Å. The real crystal's pattern can be another.", "Spin–orbit coupling is added to the collinear state by second variation. In r²SCAN the spin moments within atomic spheres are Mn ±4.22, Pd1 ±0.06 μB.", "The spins lie in the plane at right angles to c. Along c they cost 0.282 meV per magnetic atom more, so K = −0.76 MJ/m³, to within about 0.03 from the k-points and how they are summed.", "In meV per magnetic atom, the energy along a less that along c is made of −0.153 from spin–orbit coupling in second variation with smearing, −0.021 from removing the smearing and −0.109 from the dipolar fields between the atoms (without a sample's shape). Half the change in each element's spin–orbit energy is Mn −0.057, Pd −0.099. That splits what two elements cause together equally between them, and would add up to the first part if second order were exact.", "Orbital moments are means over a site's atoms, projected on orthogonalised (Löwdin) atomic orbitals, in second variation, and positive where parallel to the atom's spin.", "The dipolar part is summed over the spin density of the run without spin–orbit coupling. It leaves out each atom's field on itself, taking an atom to be all the points that lie nearest to it. With touching spheres as the atoms, it would be −0.108 meV per magnetic atom, in place of −0.109.", "In its projected form, r²SCAN sees the spin density only along the direction that is being tested, so a tilt of the spins away from that direction has no exchange field.", "The finest k-mesh has 3,456 points. The directions' energies are summed on it by tetrahedra, which have no smearing but converge more slowly with the k-mesh. The density, the spin and orbital moments and the elements' shares have a Gaussian smearing of 0.1 eV. The PAW data and the cutoff, of 528 eV, are the defaults of the DFT code.", "The remaining notes are on the crystal's structure and ground state.", "The crystal lies 15 meV per atom above another structure of this formula, a measured one (COD 1523902) in space group I4/mmm too but with its atoms arranged differently."]}, "run_times": {"this_property": ["r²SCAN single point (8 atoms, 432 k-points, spin-polarised): 22 s on 4 vCPUs (Intel Xeon).", "NumPy and SciPy, dipolar sum over the spin density: 5 s on 4 vCPUs (Intel Xeon).", "r²SCAN single point with force-theorem magnetic anisotropy, continued from the converged state (8 atoms, 432 k-points, 3,456-point k-mesh for the non-self-consistent bands, spin-polarised): 3.7 min on 4 vCPUs (Intel Xeon).", "Together these used 17 vCPU-minutes."]}}